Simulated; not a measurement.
{"formula": "Cu2MgSiSe3S", "space_group": "Cm", "property": "a calculation that gave no result", "of": {"calculation": "a switching path"}, "method": {"name": "a switching path, for the crystal as relaxed in r²SCAN", "program": "The DFT code for the ground state"}, "notes": ["The remaining notes are on the crystal's structure and ground state.", "r²SCAN puts Cu's and Ag's filled d levels too high, so such a compound's gap is typically 0.6 to 1.1 eV too narrow, and can close."], "structure": {"cell": {"a": 7.922, "b": 7.937, "c": 6.629, "beta": 126.18}, "sites": [["Cu", "4b", 0, 0.2359, 0], ["Mg", "2a", 0.4812, 0, 0.4739], ["Si", "2a", 0.9988, 0, 0.4828], ["Se", "2a", 0.6395, 0, 0.2252], ["Se", "4b", 0.1235, 0.2298, 0.7423], ["S", "2a", 0.0955, 0, 0.2384]], "relaxed_in": "r²SCAN", "starting_structure": "a calculated one from the Open Quantum Materials Database"}, "ground_state": {"method": "r²SCAN", "program": "dft", "energy_above_hull_meV_per_atom": 20, "magnetic_order": "none"}, "notes_on_the_results": {"notes": ["The polarisation would be the change from a reference, a non-polar structure halfway to the reversed crystal, and each one that DFT was given couldn't be relaxed, or changed too far as it relaxed. The search found only far references, which take a large shear, or a shift of over 1.2 Å for some atom or 0.56 Å as a root mean square. A real crystal may well not switch by so long a route."]}, "run_times": {"this_calculation": ["The learned potential PET-OMat, screening of polarisation-switching paths (8 atoms, 2 paths): 11 s on 4 vCPUs (Intel Xeon).", "r²SCAN relaxation (8 atoms, 60 k-points, 12 steps): 27 s on 4 vCPUs (AMD EPYC).", "r²SCAN relaxation, 4 runs (8 atoms): from 11 s (245 k-points, 6 steps) to 33 s (4×4×4 k-mesh, 31 steps) on 16 vCPUs (AMD EPYC), summing to 84 s.", "r²SCAN single point (8 atoms, 600 k-points): 23 s on 4 vCPUs (AMD EPYC).", "r²SCAN single point (8 atoms, 560 k-points): 14 s on 16 vCPUs (AMD EPYC).", "Together these used 30 vCPU-minutes."]}}